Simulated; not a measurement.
{"formula": "KSnBr2F", "space_group": "P2_1/m", "property": "band gap", "method": {"name": "HSE06, without phonons or spin–orbit coupling, but for the values that name the coupling", "program": "dft", "known_error": "In our tests on 31 oxides and halides of Zn, Cd, Ga, In, Ge, Sn or Sb, HSE06's gap was nearly always narrower than the measured one, by 0.55 eV on average."}, "notes": ["HSE06's band edges were sought on its k-mesh, at points where the ground state's bands lie at or near their edges, and where its own levels pointed to a narrower gap. So a place that symmetry doesn't fix is usually taken from those bands, and is only rough.", "The change that spin–orbit coupling makes to the gap is from HSE06 made self-consistent with it.", "Coordinates of k are in the reciprocal axes of the conventional cell."], "values": {"band_gap_eV": 3.69, "gap_type": "indirect", "valence_top_at": "near k = (0.48, 0.21, −0.51)", "conduction_bottom_at": "zone-boundary point k = (0.5, 0, −0.5)", "least_direct_gap_eV": 3.85, "least_direct_gap_at": "zone-boundary point k = (0.5, 0, −0.5)", "band_gap_with_spin_orbit_eV": 3.64, "least_direct_gap_with_spin_orbit_eV": 3.78}, "structure": {"cell": {"a": 7.794, "b": 4.243, "c": 8.568, "beta": 108.78}, "sites": [["K", "2e", 0.1645, 0.25, 0.3963], ["Sn", "2e", 0.6385, 0.25, 0.1692], ["Br", "2e", 0.1194, 0.25, 0.8714], ["Br", "2e", 0.5503, 0.25, 0.7029], ["F", "2e", 0.8172, 0.25, 0.4063]], "relaxed_in": "r²SCAN+rVV10", "starting_structure": "a calculated one from the Alexandria database"}, "ground_state": {"method": "r²SCAN+rVV10", "program": "dft", "energy_above_hull_meV_per_atom": 0, "band_gap_eV": 3.23, "band_gap_with_spin_orbit_eV": 3.19, "magnetic_order": "none"}, "run_times": {"this_property": ["HSE06 single point with band energies, 2 runs (10 atoms): 13 s (30 k-points, bands at 8 k-points) and 31 s (18 k-points, bands at 2 k-points) on 16 vCPUs.", "HSE06+SOC single point with band energies (10 atoms, 18 k-points, bands at 2 k-points): 68 s on 16 vCPUs (AMD EPYC).", "Together these used 30 vCPU-minutes."]}}